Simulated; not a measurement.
{"subject": "Segregation of Hf to the coincidence interface of Cu(111) with O-terminated α-quartz SiO2(0001)", "series": ["Guests at the coincidence interface of Cu(111) with O-terminated α-quartz SiO2(0001), in which the guest changes", "Hf at the interfaces of Cu (fcc), in which the other material or the faces that meet changes"], "method": "Plane-wave PAW r²SCAN in our DFT code, at a cutoff of 540 eV, with no spin–orbit coupling, zero-point energy or entropy. The periodic cell has 138 sites and one guest for every 0.66 nm² of the interface, 8.8 Å from its images. Its size is fixed, and its second interface, whose atoms are held, is 14.3 Å away across the Cu. The learned potential PET-MAD proposed forms at the interface from 24 starts. r²SCAN relaxed 5 of those forms, mostly the likeliest to be lowest. The perfect crystal, in a cell of 108 sites, was searched likewise. The starts had the guest both on sites and in holes, and an atom that it replaces goes to the perfect crystal. A guest beside a vacancy wasn't tried, and a large one may lie lower there. Nor was it tried on the sites of the SiO2 or inside that, where it may lie lower. Relaxations ran to 0.015 eV/Å, looser than the program's default, on 6 k-points with a Gaussian smearing of 0.25 eV. Each energy is a single point on 36 k-points, at a smearing of 0.15 eV, with a search for lower electronic states, extrapolated to no smearing. In those the program solves a few k-points and interpolates to the rest, which isn't its default, and the search's trials take a coarser mesh. The other cells' meshes are about as dense. The other methods are such single points on r²SCAN's lowest structures, scaled to their own volume of Cu: PBEsol (510 eV, lengths × 0.9964) and RPBE (510 eV, lengths × 1.0269). Neighbours are an element's atoms up to 1.25 times as far as its nearest. A segregation energy is a form's energy less that of the guest's lowest form in the perfect crystal, so a negative one means that the interface binds it. Whether the guest would dissolve or precipitate isn't tested.", "known_errors": "In our tests on 6 cases at interfaces, twice the area moved the lowest segregation energy by 0.04 eV on average (8% of the mean size, and at most 0.11 eV), and the change in the work of separation by 0.07 eV on average (8% of the mean size, and at most 0.18 eV). Harder searches on other potentials found a form over 0.05 eV lower, in the bulk or at the interface, in none of 20 random cases, and on the faces in 4 of 20. None of those tests had a compound wire or SiO2. ", "lab_check": "Too few measurements could be compared to pass or fail our segregation energies at interfaces. Against the only one, a loosely measured enthalpy at Al's interface with Al₂O₃, r²SCAN bound the guest too weakly, by 57% of the measured size.", "clean_interface": {"method": "r²SCAN", "surface_cells_of_wire_and_partner": [4, 1], "angle_between_their_shortest_lattice_vectors_deg": 0.0, "wire_strain_percent": 0, "partner_principal_strains_percent": [2.8, 2.8], "wire_thickness_A": 14.3, "partner_thickness_A": 10.9, "wire_atoms_in_a_full_layer": 12, "wire_atoms_added_at_the_interface": 3, "wires_outer_layers": [{"atoms": 3, "spacing_from_the_partners_first_layer_A": 0.12}, {"atoms": 12, "spacing_from_the_partners_first_layer_A": 2.1}], "pairs_across_the_interface": {"Cu-O": {"shortest_A": 1.81, "within_2.38_A": {"pairs_per_nm2": 18.1, "mean_A": 1.93}}, "Cu-Si": {"shortest_A": 2.73, "within_2.92_A": {"pairs_per_nm2": 9.0, "mean_A": 2.76}}}, "work_of_separation_J_m2": 4.25, "parted_face": "The faces keep the interface's own arrangement or number of atoms, so they aren't both perfect.", "work_of_adhesion_against_a_perfect_face_J_m2": 3.77, "work_of_parting_one_layer_within_the_wire_J_m2": 3.17, "bonds_that_the_partners_bare_face_formed_A": {"O-O": [1.61, 1.61, 1.61]}, "found_by": "learned potentials' searches over translations and the number of the wire's atoms, with the lowest forms relaxed in r²SCAN. The orientation and termination were chosen, and the interface was kept sharp."}, "doubts": ["Some of these results are doubtful; see the notes after them."], "in_the_perfect_crystal": [{"form": "in place of Cu", "r²SCAN": {"site_without_the_guest": {"neighbours": "12 Cu at a mean 2.53 Å", "Voronoi_volume_A3": 11.4}, "guest_to_neighbours_A": {"Cu": [2.62, 2.62, 2.62, 2.62, 2.62, 2.62, 2.62, 2.62, 2.62, 2.62, 2.62, 2.62]}, "guest_Voronoi_volume_A3": 12.7, "largest_move_of_the_host_A": 0.09, "guest_Bader_charge_e": 1.55}}], "at_the_interface": [{"form": "in place of Cu, 0.9 Å from the plane, towards the SiO2 (the roomiest site)", "such_places_per_nm2": 4.52, "r²SCAN": {"site_without_the_guest": {"neighbours": "2 O at a mean 1.81 Å and 4 Cu at a mean 2.66 Å", "Voronoi_volume_A3": 13.3}, "guest_off_that_site_A": 1.42, "guest_to_neighbours_A": {"O": [1.9, 2.04, 2.07, 2.25], "Cu": [2.52, 3.04, 3.06]}, "guest_Voronoi_volume_A3": 12.4, "largest_move_of_the_host_A": 0.8, "guest_Bader_charge_e": 2.4, "segregation_energy_eV": -4.29}}, {"form": "interstitial, with an atom of Cu pushed out of its site, 0.9 Å from the plane, towards the SiO2", "such_places_per_nm2": 4.52, "r²SCAN": {"site_without_the_guest": {"neighbours": "2 O at a mean 1.81 Å and 4 Cu at a mean 2.66 Å", "Voronoi_volume_A3": 13.3}, "guest_off_that_site_A": 1.57, "guest_to_neighbours_A": {"O": [1.89, 2.04, 2.08, 2.29], "Cu": [2.56, 3.01, 3.08]}, "guest_Voronoi_volume_A3": 12.6, "largest_move_of_the_host_but_for_the_pushed_atom_A": 1.03, "guest_Bader_charge_e": 2.4, "segregation_energy_eV": -3.98}}, {"form": "off its site, 0.7 Å from the plane, towards the SiO2, with one Cu site left empty 2.2 Å away", "such_places_per_nm2": 4.52, "r²SCAN": {"site_without_the_guest": {"neighbours": "10 Cu at a mean 2.50 Å and 4 O at a mean 3.39 Å", "Voronoi_volume_A3": 12.9}, "guest_off_that_site_A": 2.21, "guest_to_neighbours_A": {"O": [1.93, 2.02, 2.09, 2.32]}, "guest_Voronoi_volume_A3": 13.5, "largest_move_of_the_host_A": 2.01, "guest_Bader_charge_e": 2.39, "segregation_energy_eV": -3.21}}, {"form": "off its site, 0.5 Å from the plane, towards the SiO2, with one Cu site left empty 1.9 Å away", "such_places_per_nm2": 4.52, "r²SCAN": {"site_without_the_guest": {"neighbours": "10 Cu at a mean 2.50 Å and 4 O at a mean 3.39 Å", "Voronoi_volume_A3": 12.8}, "guest_off_that_site_A": 1.9, "guest_to_neighbours_A": {"O": [1.9, 2.04, 2.18]}, "guest_Voronoi_volume_A3": 14.1, "largest_move_of_the_host_A": 2.02, "guest_Bader_charge_e": 2.33, "segregation_energy_eV": -3.12}}, {"form": "in place of Cu, 3.3 Å from the plane (the tightest site)", "such_places_per_nm2": 4.52, "r²SCAN": {"site_without_the_guest": {"neighbours": "12 Cu at a mean 2.52 Å", "Voronoi_volume_A3": 11.2}, "guest_to_neighbours_A": {"Cu": [2.56, 2.56, 2.58, 2.58, 2.6, 2.6, 2.63, 2.63, 2.63, 2.63, 2.63, 2.69]}, "guest_Voronoi_volume_A3": 12.6, "largest_move_of_the_host_A": 0.19, "guest_Bader_charge_e": 1.55, "segregation_energy_eV": -0.12}}], "lowest_form": {"segregation_energy_eV": {"r²SCAN": -4.29, "PBEsol": -4.09, "RPBE": -3.88}, "agreement": "The methods agree on the sign. In r²SCAN, PBEsol and RPBE the interface binds the guest. They span 0.41 eV, or 10% of the largest.", "second_code": "On the same structures and the relaxations' k-points, VASP's r²SCAN differs from our DFT code's by -0.034 eV, or 0.8% of the value."}, "cohesion": {"method": "The cell is parted between its two materials by 13 Å of vacuum, with a dipole correction, and relaxed. The change in the work of separation is the guest's energy on the faces less that in its lowest form at the interface (Rice and Wang's measure), so a positive one strengthens it and a negative one embrittles it. This is ideal brittle parting, with no plasticity, and it matters only as far as the guest gathers there. r²SCAN relaxed 4 of the potential's forms on the faces. The two materials stay joined at the cell's second interface.", "lab_check": "This sort missed its lab check, of the sign of a guest's effect on adhesion. With the guest in the lowest form that counted on either face, r²SCAN (in some cases r²SCAN+rVV10) had the right sign in 12 of 13 cases where it lowers a measured adhesion, and in 6 of 11 where it raises one (3 of 11 before we found values on oxides' faces unsound, and stopped counting them). With the guest kept on the wire's face those were 9 of 13 and 9 of 11. Most of the measurements are loose, and a bare face can be far more reactive than a real one.", "doubts": ["The bare oxygen-rich face is far more reactive than a real one, and the lowest way of pairing its oxygens wasn't searched for.", "Some of these results are doubtful; see the notes after them."], "with_the_guest_on_the_face_of_the_wire": {"form": "in place of Cu, 1.9 Å beneath the outermost plane of the face of Cu, which is only of adatoms", "r²SCAN": {"site_without_the_guest": {"neighbours": "12 Cu at a mean 2.51 Å", "Voronoi_volume_A3": 11.1}, "guest_to_neighbours_A": {"Cu": [2.54, 2.54, 2.54, 2.6, 2.6, 2.6, 2.63, 2.63, 2.63, 2.63, 2.63, 2.63]}, "guest_Voronoi_volume_A3": 12.5, "largest_move_of_the_host_A": 0.19, "guest_Bader_charge_e": 1.54, "change_in_work_function_eV": -0.03, "segregation_energy_eV": -0.59}, "change_in_work_of_separation_eV_per_guest": {"r²SCAN": 3.7, "PBEsol": 3.5, "RPBE": 3.28}, "at_this_coverage": {"r²SCAN": {"J_m2": 0.89, "percent_of_the_clean_work": 21.0}}, "agreement": "The methods agree on the sign. In r²SCAN, PBEsol and RPBE it raises the work of this parting, which may not be the easiest. They span 0.42 eV, or 11% of the largest."}, "with_the_guest_on_the_face_of_the_other_material": "No value is given. That parting may be the easier one.", "notes_on_the_results": {"doubts": ["The clean Cu parts more easily within itself, so this isn't where the joint would break, and its own atoms may also gain by staying on the other face."]}}, "structure": {"about": "The lowest form at the interface, relaxed in r²SCAN, in Å, from the guest outwards. The interface is normal to z.", "cell": [[7.585, 4.379, 0.0], [-7.585, 4.379, 0.0], [0.928, 1.624, 25.148]], "atoms": "Hf 0.00 0.00 0.00; O 0.28 1.88 0.10; O -2.01 -0.04 0.30; O 1.95 -0.23 0.68; O -0.59 -1.51 1.57; Cu -0.45 -0.23 -2.47; Si -2.24 -1.48 1.02; Cu 0.80 1.96 -2.18; Cu 2.05 -0.18 -2.26; Cu 0.74 -2.33 -2.26; Si 0.23 3.17 1.08; Si 2.79 -1.54 1.19; Si 0.38 -1.74 2.90; Cu -1.73 1.98 -2.26; Cu 3.39 0.81 -0.30; Cu -1.78 -2.40 -2.02; O -2.54 -2.63 -0.04; Cu -2.95 -0.18 -2.20; O -0.83 2.82 2.25; O 1.85 -2.17 2.37; Cu 1.43 -3.48 -0.23; O 0.45 -0.35 3.73; O 3.04 -2.60 0.01; O 1.72 3.36 1.71; O -3.29 -1.57 2.24; O 2.31 1.53 3.49; Cu 0.83 0.54 -4.36; Cu 3.30 2.02 -2.34; Cu 3.30 -2.40 -2.04; O 4.20 -1.02 1.78; Cu -0.49 -1.72 -4.33; Cu -1.74 0.54 -4.33; O -2.76 1.49 3.51; Si -2.30 2.91 2.90; O -0.27 -2.98 3.66; Si 1.32 0.79 4.54; Si 2.79 2.94 2.86; Cu 2.07 -1.69 -4.25; Cu -0.45 2.72 -4.20; Cu 4.56 -0.24 -2.25; Cu -2.95 -1.66 -4.24; Cu 3.34 0.51 -4.30; Cu 2.06 2.71 -4.30; O 0.32 1.87 5.20; Cu 0.78 -3.88 -4.24; Cu -5.52 -0.24 -2.30; Si -3.74 0.82 4.62; Cu -4.25 0.53 -4.22; O 2.21 0.07 5.66; O -4.72 -0.29 3.97; O -2.22 -2.45 5.30; O -2.80 0.11 5.72; Cu 4.56 -1.69 -4.22; Cu 0.81 -0.98 -6.32; O 2.90 -2.43 5.26; Cu -0.46 1.25 -6.34; Cu -1.72 -0.96 -6.34; O 5.31 -0.32 4.03; Cu 2.09 1.23 -6.35; Si -2.34 -1.28 6.41; Si 0.17 2.99 6.39; Si 2.72 -1.29 6.39; Cu -0.46 -3.18 -6.32; Cu -3.00 1.24 -6.32; O -0.89 -1.05 7.05; Cu 3.33 -0.97 -6.31; Cu 5.88 0.52 -4.15; O -0.36 4.40 5.80; Cu 2.06 -3.17 -6.30; Cu 7.13 -0.19 -2.01; O 7.43 0.04 0.14; Cu -2.96 -3.15 -6.29; Cu -4.23 -0.96 -6.29; O 1.62 -1.79 7.44; Si 6.29 0.75 4.73; O -0.92 2.49 7.45; O 1.62 3.26 7.03; O 4.16 -1.02 7.06; Si 0.18 -1.55 8.16; Cu -0.45 -0.25 -8.37; Cu 5.86 -0.97 -6.25; Cu 2.07 -0.26 -8.38; Cu 0.81 1.94 -8.38; Cu 0.81 -2.45 -8.36; Cu -1.73 1.95 -8.37; Cu -1.72 -2.44 -8.37; Cu -2.99 -0.25 -8.38; O 4.16 2.61 7.48; Si -2.35 2.83 8.16; Si 2.71 2.83 8.16; O 0.36 -0.38 9.30; Cu -6.79 -0.97 -6.31; Cu 3.33 -2.44 -8.37; O 2.23 1.51 8.96; O -0.30 -2.86 8.96; O -2.83 1.51 8.96; Cu 4.61 -0.26 -8.34; Cu -0.47 -4.65 -8.37; Cu -4.23 -2.43 -8.37; Cu -5.51 -0.26 -8.35; O -4.69 -0.38 9.30; Cu 0.55 1.36 10.32; Cu 0.80 0.46 -10.43; Cu -1.71 0.46 -10.40; Cu -0.45 -1.73 -10.42; O 5.42 -0.38 9.30; Cu -0.45 2.64 -10.44; Cu 2.07 -1.74 -10.43; Cu -0.85 -0.89 10.76; Cu 1.75 -0.92 10.67; Cu 3.35 0.46 -10.40; Cu -1.99 1.27 10.69; Cu -2.98 -1.73 -10.44; Cu 0.82 -3.93 -10.40; Cu 0.54 -3.10 10.69; Cu 3.07 1.27 10.69; Cu -3.30 -0.92 10.67; Cu -0.77 3.46 10.67; Cu -1.73 -3.92 -10.42; Cu -4.26 0.46 -10.42; Cu -4.51 1.36 10.32; Cu 1.68 3.49 10.76; Cu 4.60 -1.73 -10.42; Cu 4.21 -0.89 10.76; Cu 5.60 1.36 10.32; Cu -5.51 -1.73 -10.43; Cu 0.80 -1.02 -12.49; Cu -0.47 1.14 -12.50; Cu -1.69 -1.00 -12.48; Cu 2.08 1.15 -12.42; Cu -2.98 1.15 -12.42; Cu -0.45 -3.23 -12.42; Cu 3.36 -1.00 -12.48; Cu 2.06 -3.24 -12.50; Cu -4.25 -1.02 -12.49; Cu -3.00 -3.24 -12.50; Cu 5.86 -1.02 -12.49; Cu -6.75 -1.00 -12.48"}, "notes_on_the_results": {"doubts": ["A form that counts at the interface moves three or more of the host's atoms by over 0.6 Å in this narrow cell, so its energy may depend on the coverage. "]}, "run_times": ["relaxations with the learned potential PET-MAD, which propose the guest's sites, 3 runs (108 to 138 atoms): 149 to 545 s each on 16 vCPUs (AMD EPYC, Intel Xeon).", "r²SCAN relaxation in our DFT code, 14 runs (108 to 139 atoms): 102 to 1,932 s each on 8 vCPUs (AMD EPYC, AMD EPYC 9755, Intel Xeon).", "r²SCAN single point, with a search for lower electronic states, in our DFT code, 2 runs (108 to 138 atoms): 44 s each on one H200.", "r²SCAN single point, with a search for lower electronic states, in our DFT code, 2 runs (108 to 138 atoms): 839 to 861 s each on 16 vCPUs (AMD EPYC, Intel Xeon).", "PBEsol stresses of the perfect crystal, for its lattice, in our DFT code (1 atoms): 4 s on 16 vCPUs (AMD EPYC).", "PBEsol single point, with a search for lower electronic states, in our DFT code (108 atoms): 348 s on 16 vCPUs (Intel Xeon).", "PBEsol single point, with a search for lower electronic states, in our DFT code (108 atoms): 24 s on one H200.", "RPBE stresses of the perfect crystal, for its lattice, in our DFT code (1 atoms): 5 s on 16 vCPUs (AMD EPYC).", "RPBE single point, with a search for lower electronic states, in our DFT code (108 atoms): 547 s on 16 vCPUs (Intel Xeon).", "RPBE single point, with a search for lower electronic states, in our DFT code, 3 runs (108 to 138 atoms): 30 to 48 s each on one H200.", "r²SCAN single point, with a search for lower electronic states, in our DFT code, 8 runs (138 to 139 atoms): 46 to 87 s each on one H100.", "PBEsol single point, with a search for lower electronic states, in our DFT code, 5 runs (138 atoms): 28 to 45 s each on one H100.", "RPBE single point, with a search for lower electronic states, in our DFT code, 3 runs (138 atoms): 44 to 58 s each on one H100.", "r²SCAN relaxation in our DFT code (138 atoms): 218 s on 16 vCPUs (AMD EPYC).", "r²SCAN relaxation in our DFT code, 7 runs (138 atoms): 15 to 23 s each on one H100."]}